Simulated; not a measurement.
{"formula": "Ce4Ni6Al23", "space_group": "C2/m", "property": "relaxed structure and formation energy", "method": {"name": "r²SCAN", "program": "dft", "known_error": "On alloys and other crystals with few anions or none in our tests, it missed measured formation enthalpies by 0.05 eV per atom and volumes by 1.5% on average."}, "notes": ["A learned potential took the relaxation's first steps, and DFT finished it. No distortion of lower symmetry was looked for, except any that an order of spins or orbitals brings, so the crystal may be unstable against one.", "The hull is built from a list of measured and predicted phases of these elements, in the same method. Most of those were relaxed by a learned potential and then loosely by DFT, which in a few left the potential's cell as it was.", "In our tests the cohesive energies of 22 transition metals missed by 0.4 eV per atom on average, and a compound carries its elements' errors in proportion.", "The states at the Fermi level are averaged over about 0.1 eV.", "A label such as Ce1 counts that element's sites, in the structure's order.", "The formation energy is relative to fcc Ce, ferromagnetic fcc Ni and fcc Al.", "Our list of phases has no other structure of this formula, so none was compared.", "r²SCAN leaves the 4f electron of trivalent Ce at the Fermi level, which can make an insulator a metal. A partly filled 4f shell has several states in r²SCAN, and a calculation can end in one that is up to 0.1 eV per atom above the lowest.", "r²SCAN can give a metal moments that are too large, or that the real one lacks, and can choose the wrong order.", "The moment on Ce is the spin alone, without the orbital moment, which opposes the spin and is usually larger."], "structure": {"cell": {"a": 15.991, "b": 4.102, "c": 18.238, "beta": 113.23}, "sites": [["Ce", "4i", 0.2653, 0, 0.7168], ["Ce", "4i", 0.4292, 0, 0.0926], ["Ni", "4i", 0.0073, 0, 0.6316], ["Ni", "4i", 0.2268, 0, 0.8972], ["Ni", "4i", 0.31, 0, 0.4335], ["Al", "2a", 0, 0, 0], ["Al", "4i", 0.0816, 0, 0.1882], ["Al", "4i", 0.0906, 0, 0.7765], ["Al", "4i", 0.0901, 0, 0.5463], ["Al", "4i", 0.1427, 0, 0.3595], ["Al", "4i", 0.2043, 0, 0.0218], ["Al", "4i", 0.2547, 0, 0.5453], ["Al", "4i", 0.2768, 0, 0.177], ["Al", "4i", 0.3758, 0, 0.9036], ["Al", "4i", 0.3931, 0, 0.3414], ["Al", "4i", 0.4296, 0, 0.5612], ["Al", "4i", 0.4689, 0, 0.7183]], "relaxed_in": "r²SCAN", "before_relaxation": {"source": "a calculated one from the Materials Project", "space_group": "C2/m", "cell": {"a": 15.999, "b": 4.115, "c": 18.31, "beta": 113.25}, "sites": [["Ce", "4i", 0.2651, 0, 0.7177], ["Ce", "4i", 0.4298, 0, 0.0927], ["Ni", "4i", 0.0076, 0, 0.6333], ["Ni", "4i", 0.226, 0, 0.8975], ["Ni", "4i", 0.3095, 0, 0.4323], ["Al", "2a", 0, 0, 0], ["Al", "4i", 0.0821, 0, 0.1868], ["Al", "4i", 0.089, 0, 0.7783], ["Al", "4i", 0.0902, 0, 0.5477], ["Al", "4i", 0.1427, 0, 0.3576], ["Al", "4i", 0.2029, 0, 0.0216], ["Al", "4i", 0.2559, 0, 0.5461], ["Al", "4i", 0.2768, 0, 0.1774], ["Al", "4i", 0.3769, 0, 0.9041], ["Al", "4i", 0.3917, 0, 0.3392], ["Al", "4i", 0.4315, 0, 0.5606], ["Al", "4i", 0.4681, 0, 0.7192]]}}, "values": {"formation_energy_eV_per_atom": -0.522, "energy_above_hull_meV_per_atom": 0, "cohesive_energy_eV_per_atom": 4.35, "band_gap_eV": 0.0, "states_at_fermi_level_per_eV_per_atom": 0.43, "unenhanced_sommerfeld_coefficient_mJ_per_K2_per_mol_of_atoms": 1.02, "density_g_per_cm3": 4.63, "volume_Å3_per_atom": 16.65, "magnetic_order": "antiferromagnetic", "kind_of_order_is_decided_in_this_method": true, "net_moment_μB_per_formula_unit": 0.0, "dimensions_of_bonding": 3, "is_polar": false, "nearest_neighbours_Å": {"Ni–Al": 2.34, "Al–Al": 2.6, "Ce–Al": 3.07}, "neighbours": {"Ce1": "13 Al at 3.07 to 3.37 Å and 2 Ni at 3.25 Å", "Ce2": "13 Al at 3.09 to 3.36 Å and 2 Ni at 3.29 Å", "Ni1": "10 Al at 2.41 to 2.99 Å", "Ni2": "7 Al at 2.34 to 2.51 Å and 2 Ce at 3.29 Å", "Ni3": "8 Al at 2.36 to 2.54 Å and 2 Ce at 3.25 Å", "Al1 and Al2": "8 Al at 2.88 to 3.21 Å and 4 Ce at 3.14 Å [cuboctahedron]", "Al3": "2 Ni at 2.41 and 2.45 Å (154° apart), 7 Al (2 at 2.74, 2 at 2.83 and 3 at 3.06 Å) and 3 Ce (2 at 3.26 and 1 at 3.37 Å)", "Al4": "4 Ni (1 at 2.41, 2 at 2.54 and 1 at 2.99 Å), 6 Al at 2.64 to 2.83 Å and 1 Ce at 3.26 Å", "Al5": "2 Ni at 2.47 and 2.48 Å, 8 Al at 2.72 to 3.15 Å and 2 Ce at 3.15 Å", "Al6": "3 Ni (1 at 2.44 and 2 at 2.51 Å), 6 Al at 2.60 to 3.13 Å and 3 Ce (2 at 3.10 and 1 at 3.31 Å)", "Al7": "3 Ni (2 at 2.40 and 1 at 2.52 Å), 7 Al (6 at 2.60 to 2.77 and 1 at 3.15 Å) and 1 Ce at 3.07 Å", "Al8": "2 Ni at 2.45 Å, 7 Al at 2.60 to 3.21 Å and 3 Ce (2 at 3.07 and 1 at 3.36 Å)", "Al9": "1 Ni at 2.34 Å, 8 Al at 2.89 to 3.08 Å and 3 Ce (1 at 3.09, 1 at 3.16 and 1 at 3.21 Å) [distorted cuboctahedron]", "Al10": "3 Ni at 2.52 Å, 7 Al at 2.69 to 3.06 Å and 2 Ce at 3.10 Å", "Al11": "3 Ni (1 at 2.36 and 2 at 2.48 Å) and 7 Al at 2.68 to 2.99 Å", "Al12": "8 Al at 2.68 to 2.98 Å, 2 Ni at 2.80 Å and 2 Ce at 3.18 and 3.25 Å"}, "lowest_mixture_of_other_formulas": [{"formula": "CeNi3Al9", "space_group": "R32", "share_of_atoms": 0.657, "formation_energy_eV_per_atom": -0.522, "structure_is_by_analogy": true}, {"formula": "CeAl3", "space_group": "P6_3/mmc", "share_of_atoms": 0.222, "formation_energy_eV_per_atom": -0.45, "structure_is_from": "the Materials Project"}, {"formula": "CeNi2Al5", "space_group": "Immm", "share_of_atoms": 0.121, "formation_energy_eV_per_atom": -0.618, "structure_is_from": "the Materials Project"}], "energy_above_that_mixture_meV_per_atom": -5}, "notes_on_the_results": {"notes": ["The relaxed crystal is itself among the listed phases, one from the Materials Project, and the Materials Project or the COD lists a sample in its space group."]}, "run_times": {"relaxation_and_ground_state": ["The learned potential PET-OMat, first guess at the structure, which DFT may not use (33 atoms): 13 s on 4 vCPUs (AMD EPYC).", "r²SCAN single point, 26 runs: from 54 s (33 atoms, 120 k-points, light settings) to 27 min (66 atoms, 144 k-points, spin-polarised) on 16 vCPUs (AMD EPYC), summing to 3.0 h.", "r²SCAN single point, 4 runs (spin-polarised): from 8.6 min (66 atoms, 60 k-points, light settings) to 42 min (33 atoms, 288 k-points) on 32 vCPUs (AMD EPYC), summing to 99 min.", "r²SCAN relaxation, 2 runs (spin-polarised): 8.8 min (33 atoms, 80 k-points, 6 steps) and 11 min (66 atoms, 40 k-points, 4 steps) on 16 vCPUs (AMD EPYC).", "r²SCAN relaxation (33 atoms, 80 k-points, spin-polarised, 4 steps): 28 min on 32 vCPUs (AMD EPYC).", "r²SCAN relaxation, with its SCF unconverged (33 atoms, 80 k-points, spin-polarised): 9.1 min on 16 vCPUs (AMD EPYC).", "r²SCAN single point, with its SCF unconverged (33 atoms, 288 k-points, spin-polarised): 22 min on 16 vCPUs (AMD EPYC).", "r²SCAN single point with band energies (66 atoms, 144 k-points, bands at 96 k-points, spin-polarised): 24 min on 16 vCPUs (AMD EPYC).", "Together these used 135 vCPU-hours."]}}